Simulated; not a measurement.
{"material": "amorphous SiO₂/largely crystalline HfO₂ with an oxide layer of 75% Na and 25% Li", "family": "dipole layers between amorphous silica and largely crystalline hafnia", "design": {"dopant": "Li", "codopant": "Na", "share": 75}, "added_cations_1e14_per_cm2": {"Li": 1.81, "Na": 5.44}, "method": "Learned potentials made this structure. NEP89 quenched the two films, and PET-MAD relaxed them, and then, with every mass set to 25 u, melted the middle of the stack at 5000 K, held it at 3200 K for 4.5 ps, cooled it to 1400 K in 9 ps and then to 100 K, and relaxed it. r²SCAN at 500 eV (PAW, Γ point, dipole correction) then relaxed it for up to 12 steps, towards 0.12 eV/Å. Atoms tagged 0 stayed where the potentials put them, and those tagged 2 moved as one body. The undoped stacks' and crystalline oxides' values were calculated beforehand in the DFT code, with the same PAW files. A threshold shift is the vacuum step of a blank, which is the same stack with a layer of HfO₂, less this stack's.", "check_against_measurements": "This method missed its check: for six elements, differences between mean shifts were 0.32 V off, where 0.25 was allowed and predicting no change gives 0.44. That supports a large change's direction, and not its size. The other quantities are unchecked. No measured shift was compared for Li. No measured shift was compared for Na.", "limits": "There is no silicon channel, gate metal or fixed charge, and the layer was put at the interface by hand. The potentials have no explicit long-range electrostatics. PET-MAD's energies favour large dipoles more than r²SCAN's do, so it probably exaggerates differences between layers. The slab's free faces can set its gap. The melt's height is fixed by an assumed volume for each oxide, which the added thickness mostly repeats.", "note": "This is one small glass. Its step scatters from glass to glass by 0.6 to 1.2 V, depending on the layer, so only the mean of many is a prediction. A state's shares are as the DFT code divides it among the atoms, and another division would give other shares.", "zero_of_the_shifts": "The blank only adds HfO₂ to HfO₂, which should shift nothing, yet its vacuum step lies 0.26 ± 0.05 V from that of the stack with no layer, for an unknown cause. So the zero of these shifts is unsure by about that much, and those from the blank were mostly more negative than the measured ones.", "threshold_shift_of_all_cells_V": {"mean": -1.454, "standard_error": 0.088, "cells": 125, "mean_from_the_stack_with_no_layer": -1.189}, "r2SCAN": {"vacuum_step_hafnia_less_silica_eV": 0.798, "slab_gap_eV": 3.237, "highest_filled_state_shares": {"Si": 0.0, "O": 0.96, "Hf": 0.04, "Na": 0.0, "Li": 0.0}, "lowest_empty_state_shares": {"Si": 0.19, "O": 0.63, "Hf": 0.06, "Na": 0.11, "Li": 0.01}, "threshold_shift_V": -2.202, "largest_force_left_eV_per_angstrom": 0.156, "dopants": {"Li": {"effective_coordination_number": 3.15, "oxygen_bond_angstrom": 1.962, "share_of_its_oxygens_on_Si": 0.43, "share_of_its_oxygens_on_Hf": 0.57}, "Na": {"effective_coordination_number": 3.98, "oxygen_bond_angstrom": 2.388, "share_of_its_oxygens_on_Si": 0.39, "share_of_its_oxygens_on_Hf": 0.65}}, "Si_O_Si_bridges": 47, "oxygens_on_one_Si": 3, "O_O_bonds": 0}, "structure_from_the_learned_potentials": {"cell_angstrom": [10.5, 10.5, 28.0], "elements": "Si O Si O O Si Si O Si O O O O Si O Si O O O O Si O Si O O Si Si Si O O O O Si O O Si O O O Si O O O Si O Si O O O O O O O Si Si O O O O O O O Si Si Si O Si O O Si O O O Hf O O O Hf Hf O Hf O O O O O O O O O O Hf O O O Hf O O O Hf O O O O O Hf O O O Hf O Hf O Hf Hf O Hf O O O O O Hf Hf O Hf Hf O O O Hf O Hf Hf O O Hf O O O Hf O Hf Hf Na O Na Li O Na O O Na Li Na Na", "tags": "000011000110111111111010000111101010110101001101010011001110000000001100122111212212122122211111112122112221221221221211122211112212211221222111111111111111", "positions_angstrom": [[4.75, 7.036, 8.669], [2.42, 5.132, 5.923], [0.911, 1.338, 6.188], [9.968, 1.146, 5.419], [8.261, 0.753, 12.029], [7.083, 5.446, 9.217], [4.015, 5.354, 6.301], [6.361, 6.863, 8.879], [9.177, 10.267, 5.852], [10.292, 8.061, 9.986], [5.616, 0.811, 11.958], [8.077, 5.046, 8.022], [2.12, 3.481, 12.965], [4.142, 0.966, 11.009], [5.872, 4.392, 9.492], [0.199, 8.226, 11.56], [3.334, 4.852, 10.259], [9.802, 7.241, 12.462], [4.512, 0.813, 9.421], [2.141, 8.841, 9.321], [1.906, 4.683, 9.446], [4.184, 5.686, 7.91], [3.018, 8.551, 10.648], [8.884, 2.545, 8.134], [4.571, 6.675, 5.513], [6.017, 2.934, 6.276], [1.333, 4.062, 6.517], [6.981, 1.575, 11.439], [1.857, 7.906, 11.706], [6.736, 3.222, 16.318], [6.107, 5.86, 16.697], [9.097, 10.41, 7.492], [1.572, 2.665, 11.701], [2.568, 8.235, 5.532], [4.553, 2.736, 11.176], [8.727, 3.839, 7.161], [10.477, 9.773, 12.049], [7.003, 1.385, 9.82], [7.56, 3.459, 6.072], [8.576, 6.957, 13.584], [10.188, 4.301, 6.524], [7.299, 3.118, 11.968], [1.618, 2.688, 5.682], [0.97, 7.788, 8.885], [1.369, 6.203, 9.155], [9.804, 0.664, 11.526], [4.386, 8.223, 7.609], [0.139, 1.929, 12.147], [6.209, 0.022, 7.528], [9.832, 0.741, 9.921], [0.701, 8.116, 7.35], [10.209, 9.089, 5.332], [1.104, 3.721, 10.511], [4.771, 4.222, 10.653], [6.171, 10.5, 5.898], [0.667, 1.459, 7.788], [7.842, 5.445, 10.658], [5.508, 5.017, 11.936], [4.124, 7.433, 10.142], [5.818, 1.536, 5.437], [7.659, 10.104, 5.322], [1.819, 3.884, 8.038], [4.148, 8.184, 5.986], [5.887, 1.155, 8.638], [1.2, 8.951, 6.046], [4.926, 4.071, 5.884], [9.696, 1.158, 8.378], [5.078, 9.391, 5.397], [9.424, 6.88, 14.957], [7.152, 4.761, 11.975], [1.77, 10.483, 6.058], [5.759, 2.565, 7.847], [1.949, 7.738, 19.001], [4.279, 2.445, 22.253], [0.279, 9.448, 20.665], [6.573, 8.426, 16.616], [4.488, 5.697, 14.714], [8.258, 1.718, 15.812], [6.945, 7.694, 21.151], [7.365, 7.963, 13.661], [4.282, 5.943, 22.252], [3.136, 0.695, 22.675], [4.39, 9.854, 17.73], [5.578, 7.693, 22.623], [1.487, 2.653, 17.02], [0.281, 5.947, 20.665], [5.53, 9.447, 20.667], [3.501, 7.406, 16.966], [0.326, 4.194, 22.62], [8.055, 2.444, 20.862], [8.058, 5.945, 20.86], [10.26, 3.634, 17.227], [2.03, 0.628, 18.909], [2.548, 1.412, 11.306], [1.071, 5.62, 16.981], [2.556, 5.955, 18.238], [9.068, 5.233, 17.396], [7.072, 0.581, 19.058], [8.386, 4.195, 22.673], [7.388, 6.076, 18.198], [5.527, 2.446, 20.666], [3.138, 7.696, 22.674], [8.959, 0.107, 15.119], [6.498, 7.645, 19.119], [0.276, 2.444, 20.662], [9.531, 2.444, 22.25], [3.135, 4.195, 22.678], [4.338, 2.405, 14.955], [5.577, 4.194, 22.622], [9.534, 9.444, 22.253], [8.842, 2.186, 17.673], [9.53, 5.944, 22.25], [0.329, 0.696, 22.622], [4.537, 0.519, 15.907], [1.694, 4.195, 21.149], [2.808, 9.446, 20.863], [4.984, 4.186, 15.972], [5.53, 5.944, 20.665], [3.786, 4.487, 17.499], [2.577, 0.155, 16.092], [8.809, 7.66, 18.073], [8.388, 0.697, 22.677], [4.281, 9.445, 22.252], [6.944, 0.695, 21.152], [6.57, 0.666, 16.567], [6.197, 9.416, 18.302], [5.036, 7.459, 15.736], [4.765, 9.308, 14.821], [2.805, 2.446, 20.864], [2.808, 5.944, 20.863], [2.771, 2.499, 18.463], [5.578, 0.696, 22.624], [1.694, 0.694, 21.148], [10.129, 7.06, 16.805], [1.789, 4.187, 19.081], [8.056, 9.445, 20.869], [1.696, 7.695, 21.149], [9.756, 3.11, 15.393], [8.387, 7.692, 22.677], [0.328, 7.696, 22.621], [6.944, 4.195, 21.149], [6.942, 4.209, 18.982], [2.364, 9.409, 17.788], [6.58, 2.373, 18.249], [9.522, 9.755, 18.856], [0.68, 8.769, 16.85], [0.54, 9.906, 14.954], [4.002, 2.904, 13.181], [3.794, 9.774, 11.329], [5.735, 9.157, 12.724], [4.625, 2.068, 17.741], [8.02, 5.389, 13.196], [2.974, 5.72, 13.009], [7.646, 9.208, 15.217], [9.955, 3.988, 13.382], [1.888, 2.25, 14.951]]}, "structure_after_r2SCAN": {"cell_angstrom": [10.5, 10.5, 28.0], "elements": "Si O Si O O Si Si O Si O O O O Si O Si O O O O Si O Si O O Si Si Si O O O O Si O O Si O O O Si O O O Si O Si O O O O O O O Si Si O O O O O O O Si Si Si O Si O O Si O O O Hf O O O Hf Hf O Hf O O O O O O O O O O Hf O O O Hf O O O Hf O O O O O Hf O O O Hf O Hf O Hf Hf O Hf O O O O O Hf Hf O Hf Hf O O O Hf O Hf Hf O O Hf O O O Hf O Hf Hf Na O Na Li O Na O O Na Li Na Na", "tags": "000011000110111111111010000111101010110101001101010011001110000000001100122111212212122122211111112122112221221221221211122211112212211221222111111111111111", "positions_angstrom": [[4.75, 7.036, 8.669], [2.42, 5.132, 5.923], [0.911, 1.338, 6.188], [9.968, 1.146, 5.419], [8.238, 0.68, 11.998], [7.083, 5.44, 9.221], [4.015, 5.354, 6.301], [6.361, 6.863, 8.879], [9.177, 10.267, 5.852], [10.277, 8.004, 9.97], [5.61, 0.758, 11.904], [8.077, 5.046, 8.022], [1.972, 3.542, 12.919], [4.128, 0.998, 11.005], [5.854, 4.401, 9.453], [0.205, 8.147, 11.545], [3.334, 4.838, 10.276], [9.939, 7.116, 12.499], [4.504, 0.827, 9.406], [2.126, 8.859, 9.303], [1.906, 4.681, 9.449], [4.184, 5.686, 7.91], [3.006, 8.574, 10.632], [8.884, 2.545, 8.134], [4.571, 6.675, 5.513], [6.017, 2.934, 6.276], [1.333, 4.062, 6.517], [6.974, 1.52, 11.407], [1.866, 7.871, 11.655], [6.617, 2.78, 15.876], [5.929, 5.341, 16.403], [9.097, 10.41, 7.492], [1.485, 2.676, 11.67], [2.568, 8.235, 5.532], [4.574, 2.734, 11.162], [8.727, 3.839, 7.161], [10.451, 9.69, 12.006], [7.023, 1.345, 9.785], [7.56, 3.459, 6.072], [8.655, 6.811, 13.585], [10.188, 4.301, 6.524], [7.288, 3.051, 11.906], [1.618, 2.688, 5.682], [0.97, 7.788, 8.885], [1.403, 6.208, 9.129], [9.784, 0.595, 11.511], [4.386, 8.223, 7.609], [0.132, 1.836, 12.108], [6.209, 0.022, 7.528], [9.818, 0.69, 9.899], [0.701, 8.116, 7.35], [10.209, 9.089, 5.332], [1.054, 3.719, 10.454], [4.797, 4.217, 10.655], [6.171, 10.5, 5.898], [0.667, 1.459, 7.788], [7.876, 5.399, 10.629], [5.578, 5.016, 11.89], [4.124, 7.461, 10.128], [5.818, 1.536, 5.437], [7.659, 10.104, 5.322], [1.819, 3.884, 8.038], [4.148, 8.184, 5.986], [5.887, 1.155, 8.638], [1.2, 8.951, 6.046], [4.926, 4.071, 5.884], [9.696, 1.158, 8.378], [5.078, 9.391, 5.397], [9.482, 6.588, 14.953], [7.217, 4.69, 11.955], [1.77, 10.483, 6.058], [5.759, 2.565, 7.847], [1.289, 7.055, 18.49], [3.776, 1.832, 21.825], [-0.224, 8.836, 20.237], [6.37, 7.941, 16.255], [4.236, 5.104, 14.5], [8.247, 1.473, 15.326], [6.442, 7.082, 20.722], [7.484, 7.843, 13.496], [3.779, 5.331, 21.824], [2.633, 0.083, 22.247], [4.223, 9.382, 17.372], [5.075, 7.081, 22.195], [1.412, 2.057, 16.693], [-0.222, 5.334, 20.236], [5.026, 8.835, 20.238], [3.305, 6.905, 16.785], [-0.177, 3.582, 22.192], [7.552, 1.832, 20.433], [7.554, 5.333, 20.432], [10.244, 3.171, 17.088], [1.808, 0.089, 18.54], [2.54, 1.477, 11.277], [0.937, 5.068, 16.559], [2.33, 5.377, 17.935], [9.008, 4.755, 17.329], [6.803, -0.018, 18.626], [7.882, 3.583, 22.244], [7.214, 5.477, 17.932], [5.024, 1.834, 20.238], [2.634, 7.083, 22.246], [8.935, -0.165, 14.752], [6.061, 6.955, 18.704], [-0.227, 1.831, 20.234], [9.028, 1.831, 21.821], [2.632, 3.583, 22.249], [4.104, 1.945, 14.659], [5.074, 3.581, 22.194], [9.03, 8.832, 21.825], [8.675, 1.704, 17.289], [9.027, 5.331, 21.822], [-0.174, 0.084, 22.194], [4.391, 0.026, 15.553], [1.191, 3.583, 20.721], [2.304, 8.833, 20.434], [4.796, 3.619, 15.797], [5.026, 5.332, 20.237], [3.611, 3.912, 17.387], [2.404, -0.442, 15.737], [8.491, 7.209, 17.906], [7.884, 0.084, 22.249], [3.778, 8.833, 21.823], [6.441, 0.083, 20.723], [6.452, 0.247, 15.979], [5.974, 8.769, 17.979], [4.824, 6.917, 15.487], [4.549, 8.717, 14.491], [2.301, 1.833, 20.436], [2.305, 5.332, 20.435], [2.654, 1.951, 18.147], [5.074, 0.084, 22.196], [1.191, 0.082, 20.72], [10.073, 6.704, 16.936], [1.356, 3.583, 18.644], [7.553, 8.833, 20.441], [1.193, 7.082, 20.72], [9.778, 2.807, 15.174], [7.884, 7.08, 22.248], [-0.175, 7.084, 22.193], [6.44, 3.582, 20.72], [6.594, 3.6, 18.566], [2.147, 8.938, 17.414], [6.517, 1.769, 17.752], [9.249, 9.601, 18.311], [0.334, 8.537, 16.655], [0.384, 9.392, 14.651], [3.799, 3.078, 13.217], [3.735, 9.815, 11.31], [5.803, 8.981, 12.583], [4.493, 1.561, 17.271], [8.101, 5.263, 13.17], [2.877, 5.717, 12.759], [7.487, 9.055, 15.058], [10.455, 4.535, 14.045], [1.616, 1.762, 14.586]]}, "run_times": ["melt and quench of 2 cells with the learned potential PET-MAD, 64 runs (156 atoms): 2,071 to 7,393 s each on 4 vCPUs (AMD EPYC, Intel Xeon).", "r²SCAN relaxation, 126 runs (156 atoms): 105 to 1,042 s each on 16 vCPUs (AMD EPYC, Intel Xeon).", "HSE06 single point, 4 runs (156 atoms): 309 to 415 s each on 16 vCPUs (AMD EPYC)."]}